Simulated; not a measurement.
{"formula": "Y2SnSe", "space_group": "R-3m", "property": "Bader charges", "method": {"name": "r²SCAN+rVV10, with Bader's analysis of the density", "program": "our DFT code", "known_error": "In our tests on over 100 crystals, our DFT code's and VASP's mean charges of an element differed by 0.01 e in the median, and by about 0.3 e at most, in perchlorates, where our DFT code's match a calculation with all the electrons."}, "notes": ["A Bader charge is not an oxidation state: in a salt it's usually smaller, and in an alloy it also counts how the atoms share the space.", "Our own script averages the atoms' charges, and gives any maximum of the density on a bond between two like atoms of a non-metal or metalloid to those atoms.", "Electrons between the atoms, as in an electride, count as an atom's unless the density has a maximum there.", "The values leave out spin–orbit coupling."], "structure": {"cell": {"a": 4.226, "c": 20.931}, "sites": [["Y", "6c", 0, 0, 0.2485], ["Sn", "3a", 0, 0, 0], ["Se", "3b", 0, 0, 0.5]], "relaxed_in": "r²SCAN+rVV10", "starting_structure": "a calculated one from the Alexandria database"}, "values": {"mean_charges_e": {"Y": 1.7, "Sn": -1.89, "Se": -1.51}, "mean_basin_volumes_Å3": {"Y": 16.8, "Sn": 40.4, "Se": 33.9}}, "ground_state": {"method": "r²SCAN+rVV10", "program": "our DFT code", "energy_above_hull_meV_per_atom": 35, "magnetic_order": "none"}, "notes_on_the_results": {"notes": ["The remaining notes are on the crystal's structure and ground state.", "Another structure of this formula, one from Alexandria in space group I4_1/amd, lies 33 meV per atom below the crystal."]}, "run_times": {"this_property": ["Our DFT code, r²SCAN+rVV10 single point with Bader charges (4 atoms, 2,048 k-points): 29 s on 4 vCPUs (Intel Xeon)."]}}